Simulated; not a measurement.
{"formula": "SnS", "space_group": "I4/m", "property": "orbital make-up of the electronic states", "method": {"name": "r²SCAN+rVV10, with Löwdin's projections of the states", "program": "our DFT code", "known_error": "In our tests on 61 crystals, our DFT code and VASP agreed within 0.05 eV on a centre and 1 point on a share nine times in ten, but another choice of orbitals often changes a share by 10 to 60% of itself, and typically moves a centre by 0.1 eV, or by 0.3 for an early metal's d and 0.7 for a metal's p."}, "notes": ["Our DFT code projects the states on free atoms' orbitals, made orthogonal by Löwdin's method, and our own script averages over energy, so counts and shares are approximate.", "A shell's centre is the mean energy of the middle 80% of its filled states, over all its element's atoms, and its marks are the means around their 10% and 90% points. Its count includes its share of the bonds, so a formally empty shell has one too.", "Energies are from the valence-band top, and states are counted down to −17 eV. A shell may have gaps between its marks, so its centre is a mean and needn't be a level. Weight in a distant band can pull a mark far out, and the centre too.", "The shares of the highest filled and the lowest empty state are means over any states that are degenerate with them. Those within 0.3 eV can differ, since a flatter band nearby can outweigh that state.", "The rest of the states lies in shells that aren't named, such as most elements' outer s, or in no orbital, as between the atoms.", "These states are calculated without spin–orbit coupling, which would split Sn 5p."], "caution": "The crystal's structure or ground state is in some doubt; see the notes after the results.", "values": {"filled_shells": {"Sn 5s": {"electrons_per_atom": 1.8, "centre_eV": -5.64, "lower_mark_eV": -9.9, "upper_mark_eV": -1.0}, "Sn 5p": {"electrons_per_atom": 1.8, "centre_eV": null, "lower_mark_eV": null, "upper_mark_eV": -1.0}, "S 3p": {"electrons_per_atom": 4.6, "centre_eV": -3.02, "lower_mark_eV": -6.4, "upper_mark_eV": -1.1}}, "shares_within_0.3_eV_of_the_valence_band_top_percent": {"S 3p": 42, "Sn 5s": 32, "Sn 5p": 23, "the rest": 2}, "shares_within_0.3_eV_of_the_conduction_band_bottom_percent": {"Sn 5p": 61, "S 3p": 22, "Sn 5s": 7, "the rest": 10}, "shares_of_the_highest_filled_state_percent": {"S 3p": 40, "Sn 5s": 37, "Sn 5p": 21, "the rest": 2}, "shares_of_the_lowest_empty_state_percent": {"Sn 5p": 62, "S 3p": 21, "Sn 5s": 7, "the rest": 11}}, "structure": {"cell": {"a": 11.189, "c": 3.728}, "sites": [["Sn", "8h", 0.1028, 0.2187, 0], ["S", "8h", 0.1359, 0.6634, 0]], "relaxed_in": "r²SCAN+rVV10", "starting_structure": "a calculated one from the Alexandria database"}, "ground_state": {"method": "r²SCAN+rVV10", "program": "our DFT code", "energy_above_hull_meV_per_atom": 112, "magnetic_order": "none"}, "notes_on_the_results": {"notes": ["Part of Sn 5p lies far down, among the s bands, which pull its lower mark down to −12.6 eV, and can pull its centre too, which comes out at −3.99 eV, so neither is given as a value.", "The remaining notes are on the crystal's structure and ground state.", "The crystal lies 112 meV per atom above another structure of this formula, a measured one (COD 8104281) in space group Pnma.", "At its size, the gap in r²SCAN+rVV10 is typically 20 to 40% too narrow, by our tests, and can be under half the real one."]}, "run_times": {"this_property": ["Our DFT code, r²SCAN+rVV10 single point with density of states (8 atoms, 7×7×7 k-mesh, 16×16×16 k-mesh for the density of states): 31 s on 16 vCPUs (AMD EPYC)."]}}